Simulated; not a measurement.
{"formula": "K3Ag", "space_group": "Fm-3m", "property": "optical response and colour of a metal", "method": {"name": "r²SCAN", "program": "dft", "known_error": "In our tests on 21 metals, its reflectance near 633 nm missed the measured one by 4 percentage points in the median, but by 19 to 28 in copper, TiN and AuAl₂, and in an earlier test by 38 in VN."}, "notes": ["The spectrum is that of independent particles, without local fields or spin–orbit coupling. The free electrons' damping isn't calculated, but taken as 0.1 eV. The transitions between bands are smeared by 0.1 eV, and their lifetimes, which would smooth peaks and dips, are left out.", "A reflectance is a flat surface's at normal incidence, and the colour is that of its mirror reflection in daylight. They and ε are means over polarisations. The film is free-standing and has that mean ε, and the sunlight is AM1.5G. The sphere is far smaller than the wavelength, and a value for a range is a mean over photon energy. The dip is the lowest clear local minimum from 390 to 750 nm, and its place is only rough.", "r²SCAN puts the filled d bands of Ag too high, so any transitions from them begin too low, in a true metal by some tenths of an eV.", "The lowest plasmon is taken as the first energy at which ε₁ rises through zero with an ε₂ under 2, or under 5 if that zero is sharp. The strongest peak of energy loss can lie far higher."], "caution": "The crystal's structure or ground state is in some doubt; see the notes after the results.", "values": {"unscreened_plasma_energy_of_free_electrons_eV": 2.89, "lowest_plasmon_eV": 4.43, "interband_onset_eV": null, "width_of_clear_window_above_plasmon_eV": 0.7, "reflectance_percent": {"450 nm": 51, "550 nm": 58, "633 nm": 79, "650 nm": 80}, "permittivity_at_633_nm": {"ε1": -5.6, "ε2": 1.9}, "dip_in_reflectance": {"wavelength_nm": 390, "reflectance_percent": 36}, "interband_ε2": {"0.5 eV": 21, "0.75 eV": 29, "1 eV": 32, "1.25 eV": 16, "1.5 eV": 6.8, "2 eV": 1.6, "3 eV": 1.6, "5 eV": 0.8}, "plasmonic_quality_−ε1/ε2_at_633_nm": 2.9, "colour_CIELAB": {"L*": 83, "a*": 11, "b*": 12, "C*": 16}, "sunlight_absorbed_by_an_opaque_piece_percent": 33, "daylight_through_a_10_nm_film_percent": 77, "absorption_of_a_small_sphere_in_water_um2_per_um3": {"400 to 700 nm": 83, "700 to 1350 nm": 6.7}, "mean_interband_ε2_from_800_to_2500_nm": 22}, "structure": {"cell": {"a": 8.923}, "sites": [["K", "4a", 0, 0, 0], ["K", "8c", 0.25, 0.25, 0.25], ["Ag", "4b", 0.5, 0.5, 0.5]], "relaxed_in": "r²SCAN", "starting_structure": "a calculated one from the Materials Cloud three-dimensional crystals database, as copied in the data set Massive Atomic Diversity"}, "ground_state": {"method": "r²SCAN", "program": "dft", "energy_above_hull_meV_per_atom": 165, "magnetic_order": "none"}, "notes_on_the_results": {"notes": ["The mean ε₁ first rises through zero at 0.60 eV, but with an ε₂ of 28 that is too damped to count as a plasmon. The lowest zero that is sharp, or has little loss, is the plasmon at 4.43 eV.", "Up to 8 eV, the mean ε₂ of the transitions between bands has local peaks of 34 at 0.9 eV, 2.3 at 2.4 eV, 1.5 at 5.3 eV and 0.72 at 7.6 eV. It is already over 1 at 0.3 eV, the lowest energy that is looked at, so no onset is given. But it falls under 1 higher up. Counting only energies below 5 eV, it stays there longest from 3.69 eV, and that stretch ends at 5.13 eV. It stays under 1 from the plasmon up to 5.13 eV, which is a clear window of 0.70 eV.", "Between 0.5 and 5 eV, a small sphere of it in water absorbs with its most prominent peak at 2.12 eV, where its cross-section for each volume is 141 μm² per μm³ and ε is −3.7 + 1.6i. The sphere's plasmon needs ε₁ near −3.5 and a small ε₂.", "The remaining notes are on the crystal's structure and ground state.", "Another structure of this formula, one from OQMD in space group Cmcm, lies 93 meV per atom below the crystal."]}, "run_times": {"this_property": ["r²SCAN single point with independent-particle optics (4 atoms, 7×7×7 k-mesh, 47 empty bands): 76 s on 4 vCPUs (AMD EPYC)."]}}